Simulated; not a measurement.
{"formula": "InSn2Se3", "space_group": "Immm", "property": "plasma frequency and Fermi velocity", "method": {"name": "r²SCAN+rVV10", "program": "The DFT code and BoltzTraP2 26.3.1", "known_error": "In our tests on 28 metals, its plasma frequencies missed the measured ones by 13% in the median and were mostly too high, most of all in the magnets Fe and FeSn, at 1.7 and 2.6 times the measured."}, "notes": ["BoltzTraP2 interpolated the bands from 578 irreducible k-points. The sums over the Fermi surface are at 300 K, without spin–orbit coupling. The plasma frequency is Drude's, unscreened. All electrons are taken to have one mean free path λ, which isn't calculated. Correlations that make electrons heavier are left out."], "values": {"plasma_frequency_eV": 3.36, "rms_fermi_velocity_1e5_m_per_s": 6.95, "resistivity_times_mean_free_path_1e-16_ohm_m2": 31.6, "lowest_plasma_frequency_eV": 3.08, "highest_plasma_frequency_eV": 3.67, "resistivity_times_mean_free_path_along_best_axis_1e-16_ohm_m2": 25.5, "resistivity_times_mean_free_path_along_worst_axis_1e-16_ohm_m2": 36.3}, "structure": {"cell": {"a": 4.202, "b": 5.906, "c": 12.655}, "sites": [["In", "2a", 0, 0, 0], ["Sn", "4i", 0, 0, 0.3319], ["Se", "2d", 0.5, 0, 0.5], ["Se", "4j", 0.5, 0, 0.1651]], "relaxed_in": "r²SCAN+rVV10", "starting_structure": "a calculated one from the Alexandria database"}, "ground_state": {"method": "r²SCAN+rVV10", "program": "dft", "energy_above_hull_meV_per_atom": 76, "magnetic_order": "none"}, "notes_on_the_results": {"notes": ["The plasma frequency is 3.67 eV along b, 3.31 along c and 3.08 along a, with a root mean square of 3.36. On their own k-mesh, these sums have 0.23 states per eV and atom at the Fermi level.", "The resistivity times λ is 25.5 × 10⁻¹⁶ Ω m² along b, 35.4 along c and 36.3 along a, with a harmonic mean of 31.6."]}, "run_times": {"this_property": ["r²SCAN+rVV10 single point with band energies (6 atoms, 320 k-points, bands at 93 k-points): 15 s on 4 vCPUs (AMD EPYC).", "r²SCAN+rVV10 single point with band energies, 4 runs (6 atoms, 320 k-points): from 10 s (bands at 221 k-points) to 17 s (bands at 320 k-points) on 16 vCPUs (AMD EPYC), summing to 52 s.", "BoltzTraP2, band interpolation and Boltzmann transport, 3 runs (6 atoms, 2 bands): from 3 s (93 irreducible k-points) to 5 s (578 irreducible k-points) on 4 vCPUs, summing to 13 s.", "Together these used 16 vCPU-minutes."]}}